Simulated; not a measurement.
{"formula": "C2H3N", "space_group": "P2_1/c", "property": "orbital make-up of the electronic states", "method": {"name": "r²SCAN+rVV10, with Löwdin's projections of the states", "program": "our DFT code", "known_error": "In our tests on 61 crystals, our DFT code and VASP agreed within 0.05 eV on a centre and 1 point on a share nine times in ten, but another choice of orbitals often changes a share by 10 to 60% of itself, and typically moves a centre by 0.1 eV, or by 0.3 for an early metal's d and 0.7 for a metal's p."}, "notes": ["Our DFT code projects the states on free atoms' orbitals, made orthogonal by Löwdin's method, and our own script averages over energy, so counts and shares are approximate.", "A shell's centre is the mean energy of the middle 80% of its filled states, over all its element's atoms, and its marks are the means around their 10% and 90% points. Its count includes its share of the bonds, so a formally empty shell has one too.", "Energies are from the valence-band top, and states are counted down to −12 eV. A shell may have gaps between its marks, so its centre is a mean and needn't be a level. Weight in a distant band can pull a mark far out, and the centre too.", "The shares of the highest filled and the lowest empty state are means over any states that are degenerate with them. Those within 0.3 eV can differ, since a flatter band nearby can outweigh that state.", "The rest of the states lies in shells that aren't named, such as most elements' outer s, or in no orbital, as between the atoms.", "The remaining notes are on the crystal's structure and ground state.", "In a crystal of molecules, the gap in r²SCAN+rVV10 was typically 35 to 45% narrower than by G₀W₀ in our tests."], "caution": "Some of these results are doubtful; see the notes after them.", "values": {"filled_shells": {"C 2p": {"electrons_per_atom": 2.9, "centre_eV": -3.05, "lower_mark_eV": -6.5, "upper_mark_eV": -0.3}, "H 1s": {"electrons_per_atom": 0.7, "centre_eV": -3.93, "lower_mark_eV": -10.4, "upper_mark_eV": -0.5}, "N 2p": {"electrons_per_atom": 3.6, "centre_eV": -0.87, "lower_mark_eV": -2.5, "upper_mark_eV": -0.1}}, "shares_within_0.3_eV_of_the_valence_band_top_percent": {"N 2p": 52, "C 2p": 38, "H 1s": 9, "the rest": 1}, "shares_within_0.3_eV_of_the_conduction_band_bottom_percent": {"C 2p": 44, "N 2p": 34, "H 1s": 14, "the rest": 9}, "shares_of_the_highest_filled_state_percent": {"N 2p": 49, "C 2p": 40, "H 1s": 11, "the rest": 1}, "shares_of_the_lowest_empty_state_percent": {"C 2p": 45, "N 2p": 35, "H 1s": 13, "the rest": 7}}, "structure": {"cell": {"a": 3.84, "b": 7.934, "c": 7.625, "beta": 97.95}, "sites": [["C", "4e", 0.081, 0.0346, 0.2485], ["C", "4e", 0.29, 0.1464, 0.3695], ["H", "4e", 0.061, 0.053, 0.6768], ["H", "4e", 0.1067, 0.6074, 0.3421], ["H", "4e", 0.2511, 0.5375, 0.6727], ["N", "4e", 0.4571, 0.2354, 0.4675]], "relaxed_in": "r²SCAN+rVV10", "starting_structure": "a measured one from the Crystallography Open Database"}, "ground_state": {"method": "r²SCAN+rVV10", "program": "our DFT code", "energy_above_hull_meV_per_atom": 232, "magnetic_order": "none"}, "notes_on_the_results": {"notes": ["What a shell has below the lowest energy that is counted, as in the 2s bands of N, O and F, is left out, so its count can be short. That limit may run through a band here, so the marks and centres of H 1s may depend on it.", "The remaining notes are on the crystal's structure and ground state.", "Its volume ends 13% smaller and its cell's a ends 6% shorter than in the measured structure from which it began. The calculation leaves out thermal and zero-point expansion.", "Another structure of this formula, in space group P2_12_12_1, made of separate C₄H₆N₂ molecules, lies 90 meV per atom below the crystal."]}, "run_times": {"this_property": ["Our DFT code, r²SCAN+rVV10 single point with density of states (24 atoms, 112 k-points, 840-point k-mesh for the density of states): 21 s on 16 vCPUs (AMD EPYC)."]}}